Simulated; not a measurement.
{"material": "amorphous SiO₂/largely crystalline HfO₂ with an oxide layer of 75% Sm and 25% Al", "family": "dipole layers between amorphous silica and largely crystalline hafnia", "design": {"dopant": "Sm", "codopant": "Al", "share": 25}, "added_cations_1e14_per_cm2": {"Al": 1.81, "Sm": 5.44}, "method": "Learned potentials made this structure. NEP89 quenched the two films, and PET-MAD relaxed them, and then, with every mass set to 25 u, melted the middle of the stack at 5000 K, held it at 3200 K for 4.5 ps, cooled it to 1400 K in 9 ps and then to 100 K, and relaxed it. r²SCAN in our DFT code at 500 eV (PAW, Γ point, dipole correction) then relaxed it for up to 12 steps, towards 0.12 eV/Å. Atoms tagged 0 stayed where the potentials put them, and those tagged 2 moved as one body. The undoped stacks' and crystalline oxides' values were calculated beforehand in our DFT code, with the same PAW files. A threshold shift is the vacuum step of a blank, which is the same stack with a layer of HfO₂, less this stack's. The learned potential is poor for open 4f shells, so it melted Y in place of Sm, and only the DFT relaxation tells the two apart. There Sm is trivalent, with its 4f electrons held in the core, so their levels are left out of the gap.", "check_against_measurements": "This method missed its check: for six elements, differences between mean shifts were 0.32 V off, where 0.25 was allowed and predicting no change gives 0.44. That supports a large change's direction, and not its size. The other quantities are unchecked. Measured with Al alone, in other stacks: +40 mV for each 10¹⁴/cm² (Suarez-Segovia et al., IEEE Electron Device Letters), and +0.12 V for 0.56 nm of its oxide (Zheng et al., IEEE Transactions on Electron Devices, 2022). No measured shift was compared for Sm.", "limits": "There is no silicon channel, gate metal or fixed charge, and the layer was put at the interface by hand. The potentials have no explicit long-range electrostatics. PET-MAD's energies favour large dipoles more than r²SCAN's do, so it probably exaggerates differences between layers. The slab's free faces can set its gap. The melt's height is fixed by an assumed volume for each oxide, which the added thickness mostly repeats.", "note": "This is one small glass. Its step scatters from glass to glass by 0.6 to 1.2 V, depending on the layer, so only the mean of many is a prediction. A state's shares are as our DFT code divides it among the atoms, and another division would give other shares.", "caution": "Some of these results are doubtful; see the notes after them.", "zero_of_the_shifts": "The blank only adds HfO₂ to HfO₂, which should shift nothing, yet its vacuum step lies 0.26 ± 0.05 V from that of the stack with no layer, for an unknown cause. So the zero of these shifts is unsure by about that much, and those from the blank were mostly more negative than the measured ones.", "threshold_shift_of_all_cells_V": {"mean": -0.41, "standard_error": 0.08, "cells": 128, "mean_from_the_stack_with_no_layer": -0.145}, "r2SCAN": {"vacuum_step_hafnia_less_silica_eV": -1.191, "slab_gap_eV": 4.285, "highest_filled_state_shares": {"O": 0.94, "Si": 0.0, "Hf": 0.05, "Al": 0.0, "Sm": 0.01}, "lowest_empty_state_shares": {"O": 0.56, "Si": 0.04, "Hf": 0.19, "Al": 0.03, "Sm": 0.17}, "threshold_shift_V": 0.443, "largest_force_left_eV_per_angstrom": 0.152, "dopants": {"Al": {"effective_coordination_number": 3.97, "oxygen_bond_angstrom": 1.777, "share_of_its_oxygens_on_Si": 0.12, "share_of_its_oxygens_on_Hf": 0.88}, "Sm": {"effective_coordination_number": 4.79, "oxygen_bond_angstrom": 2.308, "share_of_its_oxygens_on_Si": 0.23, "share_of_its_oxygens_on_Hf": 0.77}}, "Si_O_Si_bridges": 44, "oxygens_on_one_Si": 8, "O_O_bonds": 0}, "structure_from_the_learned_potentials": {"cell_angstrom": [10.5, 10.5, 29.0], "elements": "O Si Si O Si Si O O O O O O O O Si Si O Si O O Si O Si O O O O O O O O O Si Si Si Si O Si O O O O O O O O O Si Si Si O O Si O Si Si Si O O Si O Si O O O O O O O O Si O O O O Hf O Hf Hf O O Hf O O Hf O O O O O O O O O Hf O O O O Hf Hf O Hf Hf Hf O O Hf O Hf O O Hf Hf Hf O Hf O Hf Hf O Hf O O O O O O O O O O O O Hf O O Hf O O Hf Hf O O O Al O Sm Sm Sm O O O O Sm O O O Sm O O Sm O Al", "tags": "00111101010010011110101010000111100000111001111110000100010111100000100121211221211121122222111212121221122221222221121211111112212111122221121211111111111111111111", "positions_angstrom": [[3.792, 8.636, 7.635], [7.759, 6.128, 5.902], [0.366, 2.516, 9.304], [6.111, 9.248, 12.114], [0.393, 8.394, 9.006], [2.498, 0.024, 11.831], [2.529, 9.743, 5.706], [4.125, 5.164, 9.853], [0.84, 8.974, 7.509], [9.725, 7.278, 8.945], [9.82, 1.981, 8.037], [0.315, 0.647, 6.017], [1.466, 7.882, 10.086], [5.934, 2.507, 5.611], [5.158, 8.145, 8.376], [6.982, 0.11, 11.685], [0.266, 2.952, 12.656], [3.068, 1.442, 8.999], [8.498, 3.696, 11.739], [5.305, 6.587, 7.994], [10.115, 4.093, 11.672], [7.894, 6.068, 7.513], [4.738, 5.409, 11.339], [7.062, 10.428, 5.566], [6.621, 2.971, 9.775], [6.581, 5.103, 5.454], [7.075, 1.338, 7.764], [5.059, 8.904, 5.328], [7.426, 7.683, 5.493], [5.009, 8.532, 9.9], [3.362, 9.113, 11.985], [6.478, 0.444, 10.172], [7.432, 4.14, 10.589], [0.003, 4.905, 6.041], [1.467, 10.311, 6.791], [2.9, 5.617, 5.835], [6.392, 8.9, 7.634], [5.436, 4.038, 5.919], [3.789, 4.64, 12.395], [4.685, 6.948, 11.877], [0.071, 5.589, 12.087], [0.161, 3.307, 5.888], [8.515, 2.015, 5.715], [6.278, 4.978, 11.36], [8.643, 10.361, 11.738], [2.037, 2.727, 9.229], [10.482, 1.452, 10.463], [10.069, 10.495, 10.943], [6.161, 1.572, 9.048], [7.073, 1.446, 6.145], [10.377, 5.223, 7.64], [4.625, 1.343, 8.343], [3.629, 8.592, 5.999], [8.322, 5.11, 9.659], [6.535, 8.962, 5.995], [9.963, 1.967, 6.417], [4.356, 5.309, 8.259], [2.635, 6.504, 13.921], [9.2, 5.596, 5.32], [3.385, 5.018, 13.936], [3.022, 0.651, 10.429], [4.814, 8.501, 11.483], [10.006, 9.607, 9.634], [1.372, 5.433, 5.367], [4.016, 4.548, 5.248], [2.956, 5.472, 7.46], [5.168, 4.098, 7.534], [2.117, 0.875, 7.864], [0.016, 3.892, 10.084], [3.246, 7.139, 5.427], [9.157, 5.873, 8.493], [0.895, 10.011, 11.858], [4.325, 7.381, 23.752], [2.568, 6.716, 19.177], [0.828, 10.195, 23.707], [4.792, 2.578, 17.384], [6.233, 9.27, 17.859], [0.827, 3.575, 22.217], [4.328, 8.827, 22.23], [9.029, 7.109, 16.121], [6.079, 4.99, 21.736], [6.25, 4.857, 19.649], [4.538, 1.427, 15.716], [9.371, 1.331, 15.805], [4.326, 3.574, 22.219], [6.889, 2.108, 16.71], [4.422, 3.931, 20.085], [6.079, 10.24, 21.746], [0.826, 4.94, 23.692], [7.825, 10.194, 23.707], [7.829, 4.941, 23.692], [2.577, 4.989, 21.736], [1.58, 9.135, 17.07], [7.867, 0.874, 19.055], [2.694, 4.408, 19.264], [7.824, 2.137, 23.748], [2.428, 3.847, 14.483], [7.824, 7.381, 23.751], [6.631, 1.238, 12.743], [6.076, 6.236, 23.322], [6.065, 10.286, 19.55], [4.325, 2.135, 23.75], [0.827, 8.828, 22.233], [8.671, 2.069, 17.582], [0.831, 2.754, 14.498], [2.578, 2.46, 21.935], [9.577, 7.714, 21.941], [7.827, 8.828, 22.231], [9.576, 10.24, 21.751], [9.454, 4.766, 19.672], [6.076, 7.714, 21.939], [2.576, 10.241, 21.748], [9.576, 6.235, 23.322], [9.575, 0.993, 23.331], [2.576, 6.236, 23.322], [0.705, 9.037, 19.995], [10.094, 5.562, 16.51], [0.827, 2.137, 23.747], [9.44, 10.165, 19.621], [6.076, 0.989, 23.329], [10.17, 4.121, 15.187], [5.059, 5.784, 16.713], [7.536, 9.814, 15.077], [7.793, 8.997, 20.091], [3.527, 4.659, 17.463], [9.305, 3.99, 17.752], [5.429, 6.526, 18.819], [9.576, 2.462, 21.937], [4.331, 10.193, 23.704], [10.157, 6.306, 18.549], [4.328, 4.94, 23.693], [4.44, 8.959, 19.93], [6.054, 4.246, 17.699], [9.506, 9.009, 17.929], [0.99, 7.774, 18.463], [9.578, 4.989, 21.735], [6.075, 2.461, 21.936], [7.826, 3.576, 22.218], [2.577, 7.715, 21.94], [0.822, 3.96, 19.995], [2.291, 7.938, 15.446], [2.577, 0.991, 23.33], [5.094, 1.3, 18.794], [0.827, 7.381, 23.751], [3.935, 7.599, 16.957], [4.086, 7.638, 18.824], [1.313, 6.536, 16.592], [7.355, 1.409, 14.724], [5.638, 8.995, 15.842], [7.712, 7.61, 18.113], [1.748, 1.222, 15.612], [2.764, 0.964, 13.103], [10.357, 1.177, 18.563], [2.814, 2.518, 18.319], [1.236, 7.369, 12.202], [3.597, 9.447, 14.952], [7.866, 6.071, 19.629], [4.69, 5.134, 14.875], [1.77, 0.792, 17.775], [7.835, 3.57, 20.073], [6.487, 7.079, 16.259], [9.569, 9.225, 15.653], [0.713, 8.434, 14.319], [3.242, 0.68, 14.774]]}, "structure_after_r2SCAN": {"cell_angstrom": [10.5, 10.5, 29.0], "elements": "O Si Si O Si Si O O O O O O O O Si Si O Si O O Si O Si O O O O O O O O O Si Si Si Si O Si O O O O O O O O O Si Si Si O O Si O Si Si Si O O Si O Si O O O O O O O O Si O O O O Hf O Hf Hf O O Hf O O Hf O O O O O O O O O Hf O O O O Hf Hf O Hf Hf Hf O O Hf O Hf O O Hf Hf Hf O Hf O Hf Hf O Hf O O O O O O O O O O O O Hf O O Hf O O Hf Hf O O O Al O Sm Sm Sm O O O O Sm O O O Sm O O Sm O Al", "tags": "00111101010010011110101010000111100000111001111110000100010111100000100121211221211121122222111212121221122221222221121211111112212111122221121211111111111111111111", "positions_angstrom": [[3.792, 8.636, 7.635], [7.759, 6.128, 5.902], [0.4, 2.519, 9.272], [6.173, 9.219, 12.129], [0.404, 8.39, 8.997], [2.515, 0.062, 11.796], [2.529, 9.743, 5.706], [4.131, 5.143, 9.839], [0.84, 8.974, 7.509], [9.737, 7.267, 8.952], [9.82, 1.981, 8.037], [0.315, 0.647, 6.017], [1.529, 7.898, 10.018], [5.934, 2.507, 5.611], [5.158, 8.145, 8.376], [6.98, 0.124, 11.664], [0.134, 2.868, 12.724], [3.073, 1.466, 8.977], [8.463, 3.637, 11.751], [5.305, 6.587, 7.994], [10.112, 4.041, 11.688], [7.894, 6.068, 7.513], [4.778, 5.414, 11.298], [7.062, 10.428, 5.566], [6.617, 2.964, 9.771], [6.581, 5.103, 5.454], [7.075, 1.338, 7.764], [5.059, 8.904, 5.328], [7.426, 7.683, 5.493], [5.064, 8.571, 9.886], [3.414, 9.165, 11.926], [6.46, 0.431, 10.156], [7.434, 4.132, 10.563], [0.003, 4.905, 6.041], [1.467, 10.311, 6.791], [2.9, 5.617, 5.835], [6.392, 8.9, 7.634], [5.436, 4.038, 5.919], [3.873, 4.598, 12.335], [4.671, 6.962, 11.797], [0.077, 5.523, 12.075], [0.161, 3.307, 5.888], [8.515, 2.015, 5.715], [6.325, 5.022, 11.319], [8.652, 10.499, 11.679], [2.062, 2.775, 9.165], [10.584, 1.427, 10.41], [10.103, 10.504, 10.911], [6.15, 1.563, 9.041], [7.073, 1.446, 6.145], [10.377, 5.223, 7.64], [4.625, 1.343, 8.343], [3.629, 8.592, 5.999], [8.359, 5.081, 9.661], [6.535, 8.962, 5.995], [9.963, 1.967, 6.417], [4.356, 5.309, 8.259], [3.007, 6.459, 13.944], [9.2, 5.596, 5.32], [3.696, 4.955, 13.933], [3.024, 0.673, 10.386], [4.851, 8.528, 11.46], [9.989, 9.573, 9.64], [1.372, 5.433, 5.367], [4.016, 4.548, 5.248], [2.956, 5.472, 7.46], [5.168, 4.098, 7.534], [2.117, 0.875, 7.864], [0.012, 3.848, 10.107], [3.246, 7.139, 5.427], [9.157, 5.873, 8.493], [0.919, 10.036, 11.826], [4.769, 7.704, 23.348], [3.068, 7.047, 18.859], [1.272, 10.518, 23.303], [5.072, 2.952, 17.03], [6.664, 9.63, 17.415], [1.271, 3.898, 21.813], [4.772, 9.15, 21.826], [9.577, 7.611, 15.743], [6.523, 5.313, 21.332], [6.699, 5.177, 19.263], [4.558, 1.701, 15.613], [9.865, 2.028, 15.557], [4.77, 3.898, 21.816], [7.258, 2.411, 16.154], [4.869, 4.257, 19.698], [6.523, 10.563, 21.342], [1.27, 5.264, 23.288], [8.269, 10.518, 23.303], [8.273, 5.265, 23.288], [3.021, 5.312, 21.332], [2.202, 9.348, 16.845], [8.189, 1.229, 18.669], [3.134, 4.823, 18.924], [8.268, 2.46, 23.344], [2.787, 3.779, 14.528], [8.268, 7.705, 23.347], [6.532, 1.226, 12.71], [6.52, 6.56, 22.918], [6.446, 10.615, 19.116], [4.769, 2.458, 23.346], [1.271, 9.152, 21.829], [8.904, 2.56, 17.293], [1.011, 2.889, 14.498], [3.022, 2.783, 21.531], [10.021, 8.037, 21.537], [8.271, 9.151, 21.827], [10.02, 10.564, 21.347], [9.884, 5.146, 19.279], [6.52, 8.037, 21.536], [3.02, 10.564, 21.344], [10.02, 6.559, 22.918], [10.019, 1.316, 22.928], [3.02, 6.56, 22.918], [1.202, 9.534, 19.607], [10.524, 6.004, 16.166], [1.271, 2.46, 23.343], [9.828, 10.592, 19.242], [6.52, 1.313, 22.925], [10.686, 4.618, 14.827], [5.643, 6.057, 16.306], [8.265, 10.394, 14.672], [8.218, 9.368, 19.697], [4.083, 5.008, 17.154], [9.656, 4.456, 17.343], [5.954, 6.847, 18.391], [10.02, 2.785, 21.533], [4.775, 10.516, 23.3], [10.49, 6.764, 18.245], [4.772, 5.264, 23.289], [4.873, 9.251, 19.509], [6.6, 4.52, 17.328], [10.037, 9.443, 17.612], [1.458, 8.103, 18.204], [10.021, 5.312, 21.331], [6.519, 2.784, 21.532], [8.269, 3.899, 21.814], [3.021, 8.038, 21.536], [1.254, 4.352, 19.614], [2.847, 8.113, 15.242], [3.02, 1.315, 22.926], [5.377, 1.596, 18.416], [1.271, 7.704, 23.347], [4.468, 7.793, 16.565], [4.58, 7.927, 18.388], [1.79, 6.803, 16.451], [8.025, 2.061, 14.1], [6.274, 9.458, 15.243], [8.21, 7.95, 17.724], [1.847, 1.171, 15.504], [2.78, 1.073, 13.001], [10.688, 1.648, 18.247], [3.144, 2.965, 17.982], [1.449, 7.261, 12.171], [4.026, 9.682, 14.65], [8.282, 6.406, 19.378], [5.156, 5.048, 14.635], [2.275, 1.011, 17.849], [8.3, 3.863, 19.627], [6.975, 7.396, 15.732], [10.315, 9.826, 15.366], [1.265, 8.561, 14.092], [3.394, 0.832, 14.646]]}, "notes_on_the_results": {"known_limit": "Where our DFT code holds a lanthanide's 4f shell in the core, it uses pslibrary's PAW files with an added f projector. That projector was set by agreement with VASP, so a repeat in VASP isn't wholly independent. "}, "run_times": ["melt and quench of 2 cells with the learned potential PET-MAD, 64 runs (164 atoms): 2,030 to 4,439 s each on 4 vCPUs (AMD EPYC, Intel Xeon).", "r²SCAN relaxation in our DFT code, 128 runs (164 atoms): 111 to 1,265 s each on 16 vCPUs (AMD EPYC, Intel Xeon).", "HSE06 single point in our DFT code, 4 runs (164 atoms): 467 to 897 s each on 16 vCPUs (AMD EPYC, Intel Xeon)."]}